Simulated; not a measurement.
{"formula": "CaPd2Au", "space_group": "P4/mmm", "property": "Mössbauer parameters", "of": {"nucleus": "197Au"}, "method": {"name": "r²SCAN", "program": "dft", "known_error": "Those of linear gold(I) were 11 to 38% too small, and those of square-planar gold(III) up to 1.9 mm/s off, most of all where the measured one is near zero."}, "notes": ["Spin–orbit coupling is left out, which can move the gradients at and beside Au. In our tests it moved some heavy elements' by next to nothing, and Bi's in Bi₂Se₃ by over half.", "The line was fitted to shifts from −1.47 to +2.45 mm/s, so one outside that range may be further off."], "values": {"sites": {"Au": {"isomer_shift_mm_per_s": null, "quadrupole_splitting_mm_per_s": -1.99, "Vzz_1e21_V_per_m2": -18.8, "asymmetry": 0, "Vzz_axis": "along c"}}}, "structure": {"cell": {"a": 4.214, "c": 3.975}, "sites": [["Ca", "1a", 0, 0, 0], ["Pd", "2e", 0, 0.5, 0.5], ["Au", "1c", 0.5, 0.5, 0]], "relaxed_in": "r²SCAN", "starting_structure": "a calculated one from the Open Quantum Materials Database"}, "ground_state": {"method": "r²SCAN", "program": "dft", "energy_above_hull_meV_per_atom": 8, "magnetic_order": "none"}, "notes_on_the_results": {"notes": ["The parameters are for atoms at rest. Velocities are for the γ ray of 77.3 keV. The splitting has the sign of eQVzz, for the ground level's tabulated quadrupole moment Q of +547 mb (Stone, IAEA, INDC(NDS)-0833, 2021).", "At Au the isomer shift comes out as +3.01 mm/s.", "By Löwdin's projections in the DFT code, Au's d orbitals hold 9.69 electrons, and dxy + dx²−y² − (dxz + dyz)/2 − dz² is −0.01, with z along the axis of Vzz. These counts move charge from anions to cations, so they compare only between sites with like neighbours, and to about 0.03 electron. A positive imbalance makes Vzz more positive, but uneven p orbitals, which aren't counted, often outweigh it.", "The isomer shift is against a source in Pt, from the density at the nucleus by a straight line that is fitted to the measured shifts of 12 sites. It misses those by nearly a fifth of their range, so the shift isn't given as a value.", "The remaining notes are on the crystal's structure and ground state.", "The crystal lies 8 meV per atom above another structure of this formula, one built by analogy with a form of SrPd₂Au, in space group R-3m."]}, "run_times": {"this_property": ["r²SCAN single point with electric field gradients (4 atoms, 13,718 k-points): 2.4 min on 4 vCPUs (Intel Xeon).", "r²SCAN single point with electric field gradients on a coarser k-mesh as a check (4 atoms, 5,488 k-points): 60 s on 4 vCPUs (Intel Xeon).", "r²SCAN single point (4 atoms, 2,904 k-points): 18 s on 4 vCPUs (AMD EPYC).", "Together these used 15 vCPU-minutes."]}}